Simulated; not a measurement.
{"subject": "Diffusion of one W adatom on W(110), with half a layer of O in threefold hollows (2×1)", "series": ["Adatoms on W(110), with half a layer of O in threefold hollows (2×1), in which the adatom changes"], "substrate": "The cell has W₆₄O₈ and one adatom, in 10.95 × 10.95 Å at 109°, and is 23.4 Å high. The slab was cut from the bulk crystal, with 4 atomic layers. The lowest 2 are held at the bulk's places. Its lattice constants are r²SCAN+rVV10's. The clean slab was relaxed in each semilocal method, also from one random shake, which found nothing lower by over 0.02 eV.", "method": {"r²SCAN+rVV10": "Plane-wave PAW in the DFT code, with a cutoff of 570 eV (the middle of a smooth one), 3 × 3 k-points centred on Γ, Gaussian smearing of 0.15 eV extrapolated to zero, and a dipole correction. Spin is collinear, with a free moment. Each site and saddle is converged to 0.03 eV/Å on DFT's own forces, and each saddle's DFT curvature along its path is negative or nearly zero, unless a doubt says otherwise. Forces had an SCF tolerance of 1e-6 eV an atom, which is looser than the default. Each energy had the default, and the program's search for lower electronic states.", "rev-vdW-DF2": "Converged in the same way in the same cell, with a cutoff of 510 eV. Its points began at r²SCAN+rVV10's, and it had no search of its own for other sites or paths.", "RPBE": "Converged in the same way in the same cell, with a cutoff of 510 eV. r²SCAN+rVV10's points didn't give its barriers, so it had a search of its own, from those paths.", "search": "The learned potential PET-MAD-S v1.6.0 and then PET-OMAD-S v1.0.0, corrected to this case's 45 r²SCAN+rVV10 points, proposed the structures. From 17 unlike places it found 2 sites and traced 5 paths between sites. Exchange with the surface's atoms isn't covered. Every energy here is DFT's, but which sites a saddle joins, and the stability of each point in other directions, rest on that corrected potential.", "left_out": "The energies have no zero-point or thermal part, and no spin–orbit coupling. The cell is neutral, and the surface has no defects but those named."}, "known_errors": ["Against 87 measured barriers on flat faces, mostly of metals, r²SCAN+rVV10's median error is 26% (0.08 eV), more often too high than too low, which misses our mark of 20%. Between cases that share an adatom or a substrate and differ by over 0.1 eV, it has the right order in 169 of 186 pairs, with a mean error of 47% of the mean difference. The measurements have errors too, and those of different laboratories sometimes differ severalfold. Only 9 of them aren't on metals (Ge(001), Si(001), TiO2(110), graphene), and there the median error is 31% (0.09 eV), or 26% in PBEsol.", "Against 26 measured adsorption energies of metal atoms, nearly all on metals, r²SCAN+rVV10's median error is 26% (0.53 eV; always guessing the measured median gives 15%), and it binds too strongly in 21. That misses our mark of 10%.", "A harder search from other starts, begun on another potential, was made for 19 random cases of this sort (4 slower ones, on the less symmetric faces above all, had not ended, and may do worse). It changed 1 of 18 barriers by over 0.03 eV (+0.12 eV), and 3 more had a value in only one of the searches. Rearranged structures are only met by chance, and it met one over 0.1 eV below the usual search's lowest in 4 of those cases. In one its lowest site was 0.1 eV (3%) lower.", "Thicker or wider slabs of this sort weren't tried with an adatom."], "meanings": "An adsorption energy is from the clean slab and the free atom, and is negative where the atom binds. A barrier for hopping is the highest saddle on the lowest route that was found from the adatom's lowest site to a copy of it, less that site's energy. A structure counts as rearranged, and not as a site, if an atom of the slab has left its place, or if the adatom lies over 2 Å below where it would touch the slab from above (by covalent radii).", "doubts": ["Some of these results are doubtful; see the notes after them."], "energies_eV": {"barrier for hopping, in the easiest direction": {"r²SCAN+rVV10": 1.818, "rev-vdW-DF2": 1.661}, "adsorption energy": {"r²SCAN+rVV10": -5.439, "rev-vdW-DF2": -6.022}, "adsorption energy in the rearranged structure": {"r²SCAN+rVV10": -6.011}}, "not_found": ["The barrier for hopping in the easiest direction isn't given in RPBE, as RPBE's lowest route runs below the site from which it starts, by 0.42 eV on the corrected potential, so the atom may be trapped on the way. That route's top lies 0.88 eV above the site.", "r²SCAN+rVV10 has no barrier for hopping in any other direction, as the paths that were tried lead down into a rearranged structure.", "RPBE has no barrier for hopping in any other direction, as the paths that were tried lead down into a rearranged structure.", "The adsorption energy isn't given in RPBE. Near r²SCAN+rVV10's site it converged to -5.45 eV, in a structure that its search didn't count as a site, and the lowest one that it did count has -4.49 eV."], "agreement_between_methods": ["The barrier for hopping spans 0.157 eV among these 2 methods, or 9% of their mean size.", "The adsorption energy spans 0.583 eV among these 2 methods, or 10% of their mean size.", "They agree on the sign of each energy that more than one of them gives."], "routes_in_r²SCAN+rVV10": {"barrier for hopping, in the easiest direction": "On the corrected potential the route has 3 moves, of 2.7, 2.7 and 2.7 Å, and advances by (0.9, -2.6) Å."}, "sites_and_saddles_in_r²SCAN+rVV10": {"lowest site": {"nearest_neighbours_A": "1 O at 1.90, 1 O at 1.91, 1 W at 2.48, 1 W at 2.50, 1 W at 2.92", "height_over_the_clean_slab's_outermost_atom_A": 0.71, "most_displaced_atom_of_the_slab": "O, by 1.17 Å, with its neighbours 1 W at 1.91, 1 W at 2.15, 1 W at 2.21 Å", "adatom's_Bader_charge_e": 0.95, "adatom's_Hirshfeld_moment_muB": 0.0, "change_in_the_work_function_eV": -0.44, "atoms_around_the_adatom_A": "W 0.00 0.00 0.00; O 0.47 -1.83 -0.16; O 0.88 1.68 -0.16; W 1.43 0.53 -1.96; W -1.53 0.38 -1.94; W -0.65 -2.15 -1.87; W 0.43 2.97 -1.83; W 2.15 -2.19 -1.72; O -0.98 3.90 -0.69; W 0.38 -0.90 -4.06"}, "saddle of the hop in the easiest direction": {"energy_over_the_lowest_site_eV": 1.818, "nearest_neighbours_A": "1 W at 2.35, 1 W at 2.40", "height_over_the_clean_slab's_outermost_atom_A": 0.77, "most_displaced_atom_of_the_slab": "O, by 0.22 Å", "adatom's_Bader_charge_e": 0.12, "adatom's_Hirshfeld_moment_muB": 0.6, "cell's_moment_muB": 0.48, "change_in_the_work_function_eV": -0.57, "adatom's_rough_share_of_the_motion_along_the_path": 0.92, "atoms_around_the_adatom_A": "W 0.00 0.00 0.00; W 1.24 0.14 -2.00; W -1.55 -0.02 -1.83; O -2.14 -1.81 -0.68; O 2.75 0.95 -0.73; W 0.19 2.61 -1.87; W -0.62 -2.59 -1.84; O -3.04 0.92 -0.77; W 2.03 -2.47 -1.89; O 1.69 3.50 -0.74; O 3.50 -1.67 -0.75; W -2.44 2.57 -1.90"}, "other site 1": {"energy_over_the_lowest_site_eV": 0.433, "nearest_neighbours_A": "1 O at 2.12, 1 W at 2.45, 1 W at 2.49, 1 W at 2.75, 1 W at 2.82", "height_over_the_clean_slab's_outermost_atom_A": 0.68, "most_displaced_atom_of_the_slab": "O, by 0.24 Å", "adatom's_Bader_charge_e": 0.29, "adatom's_Hirshfeld_moment_muB": 0.0, "change_in_the_work_function_eV": -0.69, "atoms_around_the_adatom_A": "W 0.00 0.00 0.00; O -2.02 -0.42 -0.48; W -0.76 -1.40 -1.86; W 1.00 1.37 -1.82; W -1.67 1.25 -1.80; W 1.88 -1.20 -1.72; O -1.27 -3.08 -0.69; O 2.52 2.21 -0.65; O 3.43 -0.38 -0.62; O -3.05 2.20 -0.65; W 0.17 -0.01 -4.06; W -3.56 -1.18 -1.87"}, "rearranged structure": {"energy_over_the_lowest_site_eV": -0.572, "nearest_neighbours_A": "1 O at 1.86, 1 O at 1.91, 1 W at 2.54, 1 W at 2.58, 1 W at 2.78, 1 W at 2.84", "height_over_the_clean_slab's_outermost_atom_A": 0.71, "most_displaced_atom_of_the_slab": "O, by 1.81 Å, with its neighbours 1 W at 1.91, 1 W at 1.96 Å", "adatom's_Bader_charge_e": 0.99, "adatom's_Hirshfeld_moment_muB": 0.0, "change_in_the_work_function_eV": -0.03, "atoms_around_the_adatom_A": "W 0.00 0.00 0.00; O 1.55 -0.95 0.38; O -1.59 1.05 0.22; W 0.99 1.22 -1.99; W -0.91 -1.38 -1.98; W -1.83 1.19 -1.72; W 1.90 -1.42 -1.55; O 1.40 -3.26 -0.65; W 0.06 -0.13 -4.10"}}, "in_the_other_searches": {"RPBE": {"lowest site": {"nearest_neighbours_A": "1 O at 2.10, 1 W at 2.49, 1 W at 2.51, 1 W at 2.81, 1 W at 2.82", "size_of_the_adatom's_moment_muB": 0.0}, "saddle of the easiest hop": {"nearest_neighbours_A": "1 O at 1.90, 1 W at 2.38", "size_of_the_adatom's_moment_muB": 1.36}}}, "clean_surface": {"work_function_eV": {"r²SCAN+rVV10": 5.13, "rev-vdW-DF2": 5.33, "RPBE": 5.0}, "top_layer's_d_band_centre_from_the_Fermi_level_eV": {"r²SCAN+rVV10": {"W": -0.15}}}, "free_atom": {"moment_muB": {"r²SCAN+rVV10": 6.0, "rev-vdW-DF2": 6.0, "RPBE": 6.0}, "note": "Each is that method's lowest state, while the real atom has 4 unpaired electrons (by ASE's table)."}, "notes_on_the_results": {"doubts": ["RPBE converged on a lower minimum than the one given, which the search's last paths don't include, so it may have missed a lower site.", "The search met a structure in which the atom has gone beneath the surface, or displaced or reacted with its atoms, and which is 0.57 eV lower in r²SCAN+rVV10 and 0.97 eV lower in RPBE. So any barriers are those of a metastable adatom, and the barrier to that structure, which wasn't calculated, may be lower.", "In r²SCAN+rVV10 and RPBE a path between sites that is lower than the hop leads down into a rearranged structure, on the corrected potential. It wasn't counted as a hop, so the atom may well sink or react before it hops, and no rates are given."]}, "run_times": ["r²SCAN+rVV10 relaxation of a clean slab (72 atoms): 1,171 s on 16 vCPUs (AMD EPYC).", "search for sites and paths on the learned potential PET-MAD-S v1.6.0 (73 atoms): 917 s on 8 vCPUs (AMD EPYC).", "r²SCAN+rVV10 single points that steer the search in the DFT code, 11 runs (73 atoms): 19 to 26 s each on one H100.", "search for sites and paths on the learned potential PET-OMAD-S v1.0.0, corrected to the DFT points so far, 7 runs (73 atoms): 226 to 1,466 s each on 8 vCPUs (AMD EPYC, Intel Xeon).", "r²SCAN+rVV10 points that settle a minimum, and its search for lower states, in the DFT code, 4 runs (73 atoms): 52 to 69 s each on one H100.", "r²SCAN+rVV10 points that settle a saddle, and its search for lower states, in the DFT code, 2 runs (73 atoms): 78 to 97 s each on one H100.", "r²SCAN+rVV10 single point of a clean slab, with the search for lower states, in the DFT code (72 atoms): 992 s on 16 vCPUs (AMD EPYC).", "r²SCAN+rVV10 states of a free atom in the DFT code (1 atoms): 43 s on 8 vCPUs (AMD EPYC).", "r²SCAN+rVV10 single points for the adatom's vibrations in the DFT code, 2 runs (73 atoms): 28 to 46 s each on one H100.", "rev-vdW-DF2 relaxation of a clean slab, 2 runs (72 atoms): 103 to 569 s each on 16 vCPUs (AMD EPYC, Intel Xeon).", "rev-vdW-DF2 single point of a clean slab, with the search for lower states, in the DFT code (72 atoms): 304 s on 16 vCPUs (AMD EPYC).", "rev-vdW-DF2 states of a free atom in the DFT code (1 atoms): 27 s on 8 vCPUs (AMD EPYC).", "rev-vdW-DF2 points that settle a minimum, and its search for lower states, in the DFT code, 2 runs (73 atoms): 35 to 57 s each on one H100.", "rev-vdW-DF2 points that settle a saddle, and its search for lower states, in the DFT code (73 atoms): 46 s on one H100.", "RPBE relaxation of a clean slab, 2 runs (72 atoms): 90 to 520 s each on 16 vCPUs (AMD EPYC, Intel Xeon).", "RPBE single point of a clean slab, with the search for lower states, in the DFT code (72 atoms): 565 s on 16 vCPUs (AMD EPYC).", "RPBE states of a free atom in the DFT code (1 atoms): 16 s on 8 vCPUs (AMD EPYC).", "RPBE points that settle a minimum, and its search for lower states, in the DFT code, 4 runs (73 atoms): 33 to 66 s each on one H100.", "RPBE points that settle a saddle, and its search for lower states, in the DFT code, 3 runs (73 atoms): 47 to 80 s each on one H100.", "RPBE single points that steer the search in the DFT code, 5 runs (73 atoms): 13 to 17 s each on one H100."]}